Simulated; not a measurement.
{"formula": "Tl2Mg2Mo3O12", "space_group": "P2_13", "property": "electric field gradients and quadrupole couplings", "method": {"name": "r²SCAN", "program": "dft", "known_error": "In our tests on 74 crystals, 83 quadrupole couplings of various elements lay typically 10% from the measured ones, and within 25% four times in five, though small ones can be far off."}, "notes": ["The gradients are for atoms at rest. Vzz is the tensor's principal value of largest size. A coupling is the size of eQVzz/h, for the isotope's tabulated quadrupole moment Q (Stone, IAEA, INDC(NDS)-0833, 2021). A site's number counts its element's sites in the structure's order.", "Spin–orbit coupling is left out, which can move the gradients at and beside Tl. In our tests it moved some heavy elements' by next to nothing, and Bi's in Bi₂Se₃ by over half.", "We haven't compared a gradient at Tl1 and Tl2 with measurement, so the known error doesn't cover it.", "The remaining notes are on the crystal's structure and ground state.", "In a wide-gap oxide of Ti, V, Nb, Ta, Mo or W, the gap in r²SCAN is typically 0 to 15% below the measured edge of absorption, by our tests.", "With spin–orbit coupling a gap in r²SCAN is usually too narrow, so it needn't be nearer the real one than the gap without."], "caution": "The crystal's structure or ground state is in some doubt; see the notes after the results.", "structure": {"cell": {"a": 10.764}, "sites": [["Tl", "4a", 0.0806, 0.0806, 0.0806], ["Tl", "4a", 0.3054, 0.3054, 0.3054], ["Mg", "4a", 0.588, 0.588, 0.588], ["Mg", "4a", 0.8637, 0.8637, 0.8637], ["Mo", "12b", 0.0489, 0.7225, 0.1291], ["O", "12b", -0.004, 0.067, 0.3532], ["O", "12b", 0.0215, 0.954, 0.8018], ["O", "12b", 0.0271, 0.7931, 0.2754], ["O", "12b", 0.0753, 0.2047, 0.7309]], "relaxed_in": "r²SCAN", "starting_structure": "a calculated one from the Materials Project"}, "values": {"sites": {"Tl1": {"Vzz_1e21_V_per_m2": 2.58, "asymmetry": 0.0}, "Tl2": {"Vzz_1e21_V_per_m2": 4.45, "asymmetry": 0.0}, "Mg1": {"Vzz_1e21_V_per_m2": -0.127, "asymmetry": 0.0, "Vzz_axis": "along ⟨111⟩", "isotope": "25Mg", "quadrupole_coupling_size_MHz": 0.61, "highest_NQR_line_MHz": 0.183}, "Mg2": {"Vzz_1e21_V_per_m2": 0.2, "asymmetry": 0.0, "Vzz_axis": "along ⟨111⟩", "isotope": "25Mg", "quadrupole_coupling_size_MHz": 0.966, "highest_NQR_line_MHz": 0.29}, "Mo": {"Vzz_1e21_V_per_m2": 3.91, "asymmetry": 0.46, "isotope": "95Mo", "quadrupole_coupling_size_MHz": 2.08, "highest_NQR_line_MHz": 0.602}, "O1": {"Vzz_1e21_V_per_m2": 1.94, "asymmetry": 0.59, "isotope": "17O", "quadrupole_coupling_size_MHz": 1.2, "highest_NQR_line_MHz": 0.34}, "O2": {"Vzz_1e21_V_per_m2": 1.95, "asymmetry": 0.09, "isotope": "17O", "quadrupole_coupling_size_MHz": 1.21, "highest_NQR_line_MHz": 0.362}, "O3": {"Vzz_1e21_V_per_m2": 1.8, "asymmetry": 0.58, "isotope": "17O", "quadrupole_coupling_size_MHz": 1.12, "highest_NQR_line_MHz": 0.317}, "O4": {"Vzz_1e21_V_per_m2": -1.93, "asymmetry": 0.48, "isotope": "17O", "quadrupole_coupling_size_MHz": 1.19, "highest_NQR_line_MHz": 0.344}}}, "ground_state": {"method": "r²SCAN", "program": "dft", "energy_above_hull_meV_per_atom": 0, "magnetic_order": "none"}, "notes_on_the_results": {"notes": ["The remaining notes are on the crystal's structure and ground state.", "The ground state's band edges weren't searched for again with spin–orbit coupling, so its gap with that may be too wide."]}, "run_times": {"this_property": ["r²SCAN single point with electric field gradients (76 atoms, 32 k-points): 42 s on 16 vCPUs (Intel Xeon)."]}}